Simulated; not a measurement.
{"formula": "La3Ir2In3", "space_group": "C2/m", "property": "optical response and colour of a metal", "method": {"name": "r²SCAN", "program": "dft", "known_error": "In our tests on 21 metals, its reflectance near 633 nm missed the measured one by 4 percentage points in the median, but by 19 to 28 in copper, TiN and AuAl₂, and in an earlier test by 38 in VN."}, "notes": ["The spectrum is that of independent particles, without local fields or spin–orbit coupling. The free electrons' damping isn't calculated, but taken as 0.1 eV. The transitions between bands are smeared by 0.1 eV, and their lifetimes, which would smooth peaks and dips, are left out.", "A reflectance is a flat surface's at normal incidence, and the colour is that of its mirror reflection in daylight. They and ε are means over polarisations. The film is free-standing and has that mean ε, and the sunlight is AM1.5G. The sphere is far smaller than the wavelength, and a value for a range is a mean over photon energy.", "r²SCAN misplaces the f levels of La, so the transitions from or to them are unreliable.", "The lowest plasmon is taken as the first energy at which ε₁ rises through zero with an ε₂ under 2, or under 5 if that zero is sharp. The strongest peak of energy loss can lie far higher. Over 8 eV ε₁ often grazes zero, so the plasmon can be many eV wide, and another zero could have counted. Its energy hasn't been tested against measurement."], "values": {"unscreened_plasma_energy_of_free_electrons_eV": 3.09, "least_unscreened_plasma_energy_over_polarisations_eV": 2.74, "polarisation_of_plasmon_and_onset": "in the direction in which the crystal conducts best", "lowest_plasmon_eV": 12.05, "interband_onset_eV": null, "reflectance_percent": {"450 nm": 46, "550 nm": 51, "633 nm": 53, "650 nm": 54}, "permittivity_at_633_nm": {"ε1": -0.7, "ε2": 19}, "interband_ε2": {"0.5 eV": 55, "0.75 eV": 37, "1 eV": 32, "1.25 eV": 27, "1.5 eV": 25, "2 eV": 19, "3 eV": 13, "5 eV": 8.2}, "plasmonic_quality_−ε1/ε2_at_633_nm": 0.04, "colour_CIELAB": {"L*": 77, "a*": 0, "b*": 5, "C*": 5}, "sunlight_absorbed_by_an_opaque_piece_percent": 45, "daylight_through_a_10_nm_film_percent": 26, "width_of_hyperbolic_range_eV": 0.0, "absorption_of_a_small_sphere_in_water_um2_per_um3": {"400 to 700 nm": 17, "700 to 1350 nm": 5.6}, "mean_interband_ε2_from_800_to_2500_nm": 33}, "structure": {"cell": {"a": 16.901, "b": 4.798, "c": 5.298, "beta": 100.69}, "sites": [["La", "2a", 0, 0, 0], ["La", "4i", 0.1682, 0, 0.5813], ["Ir", "4i", 0.2113, 0, 0.1041], ["In", "2d", 0, 0.5, 0.5], ["In", "4i", 0.3637, 0, 0.943]], "relaxed_in": "r²SCAN", "starting_structure": "a calculated one from the Alexandria database"}, "ground_state": {"method": "r²SCAN", "program": "dft", "energy_above_hull_meV_per_atom": 24, "magnetic_order": "none"}, "notes_on_the_results": {"notes": ["The free electrons' plasma energy is 3.09 eV (3.6 at 17° from a, 2.9 at 27° from c and 2.7 along b). The plasmon is given for light polarised in the direction in which the crystal conducts best. That polarisation's ε₁ first rises through zero at 1.20 eV, but with an ε₂ of 24 that is too damped to count as a plasmon. The lowest zero that is sharp, or has little loss, is the plasmon at 12.05 eV.", "For light polarised in the direction in which the crystal conducts best, the ε₂ of the transitions between bands is already over 1 at 0.3 eV, the lowest energy that is looked at, so no onset is given. A clear window, in which it stays under 1 just above the plasmon, is looked for only where the plasmon lies under 5 eV.", "At 633 nm, by axis, ε is −2.9 + 25i at 25° from c, 0.09 + 16i along b and 0.73 + 17i at 36° from a. Depending on the polarisation, the reflectance runs from 50 to 59%, a contrast of 9 points.", "The absorption of a small sphere of it in water has no strong, clear peak between 0.5 and 5 eV, but rises to 64 μm² per μm³ by 5 eV. The sphere's plasmon needs ε₁ near −3.5 and a small ε₂.", "From 0.44 eV to 2.39 eV, ε₁ is negative for one polarisation and positive for another, and that is the widest of several such stretches. But to count as hyperbolic it has to be larger in size than ε₂ in both, and no such range is 0.05 eV wide. Within that stretch it comes nearest at 0.84 eV, where ε is −13 + 30i along a and 16 + 37i perpendicular to the ab plane."]}, "run_times": {"this_property": ["r²SCAN single point with independent-particle optics (8 atoms, 288 k-points, 144-point k-mesh for the optics, 159 bands, k·p interpolation between the k-points): 1.9 min on 4 vCPUs (AMD EPYC)."]}}